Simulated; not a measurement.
{"property": "binding energies and charge levels of a defect pair", "host": "wurtzite ZnO", "formula": "ZnO", "space_group": "P6_3mc", "defect": "a vacancy of Zn next to an interstitial H", "symbol": "v_Zn–H_i", "method": "The defects' values and the gaps are calculated by DFT, and not measured. The main ones are the hybrid HSE06's, with PBE0's and r²SCAN's beside them where those were obtained. The program is the DFT code, a plane-wave PAW code, at 420 eV, with one mean-value k-point in each supercell. In every functional the cell is held at r²SCAN's lattice, and the host's sites and the distances between them are r²SCAN's. At each charge r²SCAN relaxed many starts in the small cell (sites, bonds made or broken, spins and random moves), and the best of those in the main cell. HSE06 then relaxed the best few at the charges that might be stable, with further starts where a carrier might settle on one atom. PBE0, whose gap is wider, relaxed HSE06's lowest states again. Charged cells have Kumagai and Oba's correction (Phys. Rev. B 89, 195205), by our own code, with the static permittivity. Band edges are the perfect crystal's in the same functional, a hybrid's from a coarse mesh plus r²SCAN's change to a fine one, and they aren't shifted to the measured gap. As a check of the size, r²SCAN's lowest structures were relaxed again in the large cell. There is no spin–orbit coupling, dispersion term or vibrational energy. Each run's spin is collinear and fixed. Open shells with no net spin were tried only on dangling bonds in a covalent crystal, or where some moments had turned over by themselves. Holes on separate anions were mostly tried only with parallel spins, so their net spin is undecided.", "known_error": "Against 60 measured levels of pairs, most of them in Si and none a deep one in an oxide, this method's HSE06 missed by 0.09 eV on average and by at most 0.42, so close levels or spins may be in the wrong order, and 14 of the 60 came out metastable or at or beyond a band's edge. Against 18 measured binding energies HSE06 missed by 0.21 eV on average and by at most 0.74, nearly always binding too strongly. Other functionals' values weren't checked against measurements. Levels in wide-gap oxides and nitrides are probably less sure, since they move with the share of exact exchange. The large cell moved about 95% of r²SCAN's levels and bindings by 0.09 eV or less, though it tends to move a layered host's further. Searching 61 defects again, with three times the random moves, found a lower state in HSE06 for 5 of them, by 0.2 to 0.5 eV, and at 7 of 183 stable charges.", "definitions": "The two parts are nearest neighbours of their kinds of site, and an interstitial lies beside its partner or on an atom beside it. A binding energy is the separate parts' energy less the pair's, so it's positive where they attract. At a fixed charge the parts share it in the cheapest way that their counted states allow, which may leave a hole (h⁺) or an electron (e⁻) to the crystal. At a given Fermi level each has its own stable charge, and electrons come and go at that level. A neutral defect is the lowest of its neutral state and its charged ones with their carriers given to the crystal, at the band's edge or self-trapped. Each charge has the lowest sites, shape and spin that were found for it, so a level may join states on unlike sites. Levels are thermodynamic. Stable charges, structures and unlabelled values are HSE06's. A level at or just beyond an edge is of a localised state, and may lie inside the real gap, above all where HSE06's is too narrow. Another functional's values are for the same charges, from its own valence band, and may lie outside its own gap. They're left out where no such state was obtained in it, or its lowest isn't counted. A state isn't counted if a carrier has over 30% of its weight spread on the far half of the atoms, so shallow, hydrogen-like levels are missing, and such a donor or acceptor shows as charged across the gap. Nor is one in which the host breaks down at an extreme charge, by joining its anions with more holes than the parts bring or by further atoms leaving their sites, though most that have a milder charge's shape do count, as do most pairs with v_O at +2. Such states weren't searched in full. A state's energy is its cell's less the perfect cell's, with its electrons exchanged at the valence band's top and no reservoir for its atoms. Its nearest atoms are in Å from its middle. An atom's moment is the spin in its share of the cell, which can be a neighbour's dangling bond's. A small v is a vacancy.", "notes_with_values_in_HSE06_unless_they_name_another_method": [], "band_gap_eV": {"HSE06": 2.53, "PBE0": 3.21, "r2SCAN": 1.24}, "binding_energies": {"at_fixed_charge": [{"reaction": "v_Zn(0) + H_i(+1) → v_Zn–H_i(+1)", "binding_eV": {"HSE06": 1.76, "PBE0": 1.76}}, {"reaction": "v_Zn(-1) + H_i(+1) → v_Zn–H_i(0)", "binding_eV": {"HSE06": 2.27, "PBE0": 2.27, "r2SCAN": 2.25, "r2SCAN_in_the_large_cell": 2.25}}, {"reaction": "v_Zn(-2) + H_i(+1) → v_Zn–H_i(-1)", "binding_eV": {"HSE06": 2.71, "PBE0": 2.72, "r2SCAN": 2.63, "r2SCAN_in_the_large_cell": 2.63}}], "by_fermi_level_in_HSE06": [{"fermi_level": "the valence band's top", "reaction": "v_Zn(+1) + H_i(+1) + e⁻ → v_Zn–H_i(+1)", "binding_eV": {"HSE06": 1.42}}, {"fermi_level": "mid-gap", "reaction": "v_Zn(-2) + H_i(+1) → v_Zn–H_i(-1)", "binding_eV": {"HSE06": 2.71}}, {"fermi_level": "the conduction band's bottom", "reaction": "v_Zn(-2) + H_i(+1) → v_Zn–H_i(-1)", "binding_eV": {"HSE06": 2.71}}], "between_neutral_defects_in_HSE06": {"binding_eV": {"HSE06": 4.06}, "with_their_carriers_in_the_crystal": ["H_i(+1)"]}}, "stable_charges_in_HSE06": [1, 0, -1], "charge_transition_levels": [{"transition": "(+1/0)", "above_valence_band_eV": {"HSE06": 0.23, "PBE0": 0.6}, "below_conduction_band_in_HSE06_eV": 2.3}, {"transition": "(0/-1)", "above_valence_band_eV": {"HSE06": 0.65, "PBE0": 1.02, "r2SCAN": 0.19, "r2SCAN_in_the_large_cell": 0.2}, "below_conduction_band_in_HSE06_eV": 1.88}], "parts_alone": {"v_Zn": {"stable_charges_in_HSE06": [1, 0, -1, -2], "charge_transition_levels": [{"transition": "(+1/0)", "above_valence_band_eV": {"HSE06": 0.34, "PBE0": 0.71, "r2SCAN": -0.18}, "below_conduction_band_in_HSE06_eV": 2.19}, {"transition": "(0/-1)", "above_valence_band_eV": {"HSE06": 0.74, "PBE0": 1.11, "r2SCAN": 0.19, "r2SCAN_in_the_large_cell": 0.2}, "below_conduction_band_in_HSE06_eV": 1.79}, {"transition": "(-1/-2)", "above_valence_band_eV": {"HSE06": 1.09, "PBE0": 1.47, "r2SCAN": 0.57, "r2SCAN_in_the_large_cell": 0.58}, "below_conduction_band_in_HSE06_eV": 1.44}]}, "H_i": {"stable_charges_in_HSE06": [1], "charge_transition_levels": []}}, "states": [{"method": "HSE06", "charge": 2, "stable_for_fermi_levels_eV": null, "net_spin_μB": 1, "structure": "One H lies between the sites, with 1 O at 0.97 Å. A 4-fold site of Zn is empty, 1.03 Å from the H. Of the host's other atoms, these have drawn together: O–O from 3.24 to 1.48 Å. Of the host's other atoms, these have drawn apart: Zn–O from 1.97 to 3.18 Å and Zn–O from 1.97 to 3.15 Å. Its largest moments, in μB, are 0.86 on O.", "energy_eV": {"HSE06": 3306.9}, "of_which_Kumagai_Oba_correction_eV": 0.442}, {"method": "HSE06", "charge": 1, "stable_for_fermi_levels_eV": [0.0, 0.23], "net_spin_μB": 2, "structure": "One H lies between the sites, with 1 O at 0.97 Å. A 4-fold site of Zn is empty, 1.01 Å from the H. Its largest moments, in μB, are 0.85 on O and 0.84 on O.", "energy_eV": {"HSE06": 3306.645}, "of_which_Kumagai_Oba_correction_eV": 0.056, "nearest_atoms": ["H -0.44 -0.25 -0.05", "O -1.17 -0.68 -0.53", "O 0.41 0.24 1.93", "O 2.26 -0.80 -0.66", "O 0.44 2.36 -0.66", "Zn -1.18 -2.62 0.09", "Zn -2.86 0.29 0.09", "Zn -1.16 -0.67 -2.58"], "next_state_found": {"method": "HSE06", "higher_by_eV": {"HSE06": 0.03}, "net_spin_μB": 2, "structure": "One H lies between the sites, with 1 O at 0.97 Å. A 4-fold site of Zn is empty, 1.02 Å from the H. Its largest moments, in μB, are 0.84 on O and 0.84 on O."}}, {"method": "HSE06", "charge": 0, "stable_for_fermi_levels_eV": [0.23, 0.65], "net_spin_μB": 1, "structure": "One H lies between the sites, with 1 O at 0.97 Å. A 4-fold site of Zn is empty, 0.98 Å from the H. Its largest moments, in μB, are 0.84 on O.", "energy_eV": {"HSE06": 3306.873}, "of_which_Kumagai_Oba_correction_eV": 0, "nearest_atoms": ["H -0.44 0.18 -0.13", "O -1.17 0.72 -0.49", "O 0.42 -2.07 -0.53", "O 0.42 -0.15 2.15", "O 2.27 0.88 -0.59", "Zn -2.86 -0.24 0.16", "Zn -1.16 0.72 -2.53", "Zn -1.16 2.65 0.17"], "next_state_found": {"method": "HSE06", "higher_by_eV": {"HSE06": 0.03}, "net_spin_μB": 1, "structure": "One H lies between the sites, with 1 O at 0.98 Å. A 4-fold site of Zn is empty, 0.98 Å from the H. Its largest moments, in μB, are 0.84 on O."}}, {"method": "HSE06", "charge": -1, "stable_for_fermi_levels_eV": [0.65, 2.53], "net_spin_μB": 0, "structure": "One H lies between the sites, with 1 O at 0.98 Å. A 4-fold site of Zn is empty, 0.96 Å from the H.", "energy_eV": {"HSE06": 3307.526}, "of_which_Kumagai_Oba_correction_eV": 0.3, "nearest_atoms": ["H -0.39 0.23 -0.15", "O -1.19 0.69 -0.47", "O 2.07 0.78 -0.51", "O 0.36 -2.18 -0.52", "O 0.35 -0.21 2.27", "Zn -1.18 0.68 -2.51", "Zn -1.19 2.61 0.19", "Zn -2.86 -0.28 0.18"]}], "search": {"charges_tried": [-3, -2, -1, 0, 1, 2], "r2SCAN_relaxations_in_the_small_cell": 314, "r2SCAN_relaxations_in_the_main_cell": 27, "HSE06_relaxations": 26}, "host_crystal": {"lattice": "relaxed in r²SCAN", "primitive_cell_Å": ["3.2351 0.0000 0.0000", "-1.6176 2.8017 0.0000", "0.0000 0.0000 5.2112"], "atoms_Å": ["Zn 0.0000 1.8678 5.2096", "Zn 1.6176 0.9339 2.6040", "O 0.0000 1.8678 1.9767", "O 1.6176 0.9339 4.5823"], "static_permittivity_in_r2SCAN_xx_yy_zz": [8.8, 8.8, 9.7], "supercells": {"small": {"atoms": 72, "nearest_image_Å": 10}, "main": {"atoms": 140, "nearest_image_Å": 12.4, "matrix": [[2, 4, -1], [1, -3, -1], [-4, -3, -1]], "k_point": [0.23, -0.23, 0.25]}, "large": {"atoms": 280, "nearest_image_Å": 16}}}, "run_times": ["search of many r²SCAN relaxations, four at a time, in the small cell, 10 runs (71 to 73 atoms): 522 to 1,361 s each on 16 vCPUs (AMD EPYC).", "r²SCAN relaxation, in the main cell, 28 runs: 40 to 414 s each on 8 vCPUs (AMD EPYC, Intel Xeon).", "HSE06 band edges, in the primitive cell (4 atoms): 8 s on 32 vCPUs (AMD EPYC).", "r²SCAN band edges, in the primitive cell, 2 runs (4 atoms): 5 to 10 s each on 32 vCPUs (AMD EPYC).", "HSE06 relaxation, in the main cell, 27 runs: 5 to 24 s each on one H100.", "r²SCAN relaxation, in the large cell: 57 s on 32 vCPUs (AMD EPYC).", "r²SCAN relaxation, in the large cell, 3 runs: 6 to 9 s each on one H100.", "PBE0 relaxation, in the main cell, 4 runs: 5 to 10 s each on one H100.", "PBE0 band edges, in the primitive cell (4 atoms): 7 s on 32 vCPUs (AMD EPYC)."]}